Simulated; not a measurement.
{"formula": "Ti2MoSb", "space_group": "P4/mmm", "property": "relaxed structure and formation energy", "method": {"name": "r²SCAN", "program": "dft", "known_error": "On compounds other than oxides and halides in our tests, it missed measured formation enthalpies by 0.06 eV per atom and volumes by 1.6% on average. Its competing phases and elements may have used any of our builds. Put on one zero, their energies agreed within 0.13 meV per atom in nine of ten, but about one magnetic run in fifty ended in another state."}, "notes": ["A learned potential took the relaxation's first steps, and DFT finished it. No distortion of lower symmetry was looked for, except any that an order of spins or orbitals brings, so the crystal may be unstable against one.", "The values with spin–orbit coupling rest on a further run, with no atom moved and the spins started along c. All the others leave it out.", "The hull is built from a list of measured and predicted phases of these elements, in the same method. Most of those were relaxed by a learned potential and then loosely by DFT, which in a few left the potential's cell as it was.", "In our tests the cohesive energies of 22 transition metals missed by 0.4 eV per atom on average, and a compound carries its elements' errors in proportion.", "The states at the Fermi level are averaged over about 0.1 eV.", "The formation energy is relative to ω-Ti (lower in r²SCAN than its usual form), bcc Mo and rhombohedral Sb.", "Our list of phases has no other structure of this formula, so none was compared."], "caution": "Some of these results are doubtful; see the notes after them.", "structure": {"cell": {"a": 3.441, "c": 5.83}, "sites": [["Ti", "2g", 0, 0, 0.2372], ["Mo", "1c", 0.5, 0.5, 0], ["Sb", "1d", 0.5, 0.5, 0.5]], "relaxed_in": "r²SCAN", "before_relaxation": {"source": "a calculated one from the Alexandria database", "space_group": "P4/mmm", "cell": {"a": 3.45, "c": 5.85}, "sites": [["Ti", "2g", 0, 0, 0.2363], ["Mo", "1c", 0.5, 0.5, 0], ["Sb", "1d", 0.5, 0.5, 0.5]]}}, "values": {"formation_energy_eV_per_atom": -0.364, "energy_above_hull_meV_per_atom": 62, "cohesive_energy_eV_per_atom": 4.75, "band_gap_eV": 0.0, "states_at_fermi_level_per_eV_per_atom": 0.66, "unenhanced_sommerfeld_coefficient_mJ_per_K2_per_mol_of_atoms": 1.56, "density_g_per_cm3": 7.54, "volume_Å3_per_atom": 17.26, "magnetic_order": "ferromagnetic", "kind_of_order_is_decided_in_this_method": false, "net_moment_μB_per_formula_unit": 0.3, "formation_energy_with_spin_orbit_eV_per_atom": -0.362, "band_gap_with_spin_orbit_eV": 0.0, "states_at_fermi_level_with_spin_orbit_per_eV_per_atom": 0.66, "dimensions_of_bonding": 3, "is_polar": false, "nearest_neighbours_Å": {"Ti–Ti": 2.77, "Ti–Mo": 2.8, "Ti–Sb": 2.88}, "neighbours": {"Ti": "6 Ti (1 at 2.77, 1 at 3.06 and 4 at 3.44 Å), 4 Mo at 2.80 Å and 4 Sb at 2.88 Å", "Mo": "8 Ti at 2.80 Å and 2 Sb at 2.91 Å", "Sb": "8 Ti at 2.88 Å and 2 Mo at 2.91 Å"}, "shortest_distances_of_other_pairs_Å": {"Mo–Mo": 3.44, "Sb–Sb": 3.44}, "lowest_mixture_of_other_formulas": [{"formula": "Ti5Sb3", "space_group": "Pnma", "share_of_atoms": 0.5, "formation_energy_eV_per_atom": -0.562, "structure_is_from": "the Materials Project"}, {"formula": "TiMo4", "space_group": "R-3m", "share_of_atoms": 0.312, "formation_energy_eV_per_atom": -0.137, "structure_is_from": "OQMD"}, {"formula": "Ti2Sb", "space_group": "Cmce", "share_of_atoms": 0.188, "formation_energy_eV_per_atom": -0.551, "structure_is_from": "our own calculations"}], "energy_above_that_mixture_meV_per_atom": 62}, "notes_on_the_results": {"notes": ["The magnetic order is undecided, since the lowest states are too close to rank with confidence. DFT often gives a metal weak moments that the real one lacks, so this one's may not be real."]}, "run_times": {"relaxation_and_ground_state": ["The learned potential PET-MAD, first guess at the structure, which DFT may not use (4 atoms): 13 s on 4 vCPUs (AMD EPYC).", "r²SCAN single point, 11 runs: from 3 s (4 atoms, 432 k-points, light settings) to 8 s (4 atoms, 432 k-points, spin-polarised, light settings) on 4 vCPUs (AMD EPYC), summing to 62 s.", "r²SCAN relaxation (4 atoms, 512 k-points, 5 steps): 7 s on 4 vCPUs (AMD EPYC).", "r²SCAN relaxation, 2 runs (4 atoms, 3,072 k-points): 11 s (5 steps) and 24 s (spin-polarised, 6 steps) on 16 vCPUs (Intel Xeon).", "r²SCAN single point with band energies (4 atoms, 3,072 k-points, bands at 288 k-points, spin-polarised): 14 s on 16 vCPUs (Intel Xeon).", "r²SCAN single point with density of states (4 atoms, 2,000 k-points, spin-polarised): 16 s on 4 vCPUs (AMD EPYC).", "r²SCAN+SOC single point with density of states (4 atoms, 2,000 k-points): 39 s on 16 vCPUs (Intel Xeon).", "Together these used 30 vCPU-minutes."]}}